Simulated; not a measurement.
{"fragment": "Al(N(CH3)2)2(Me-amd)", "formula": "AlC8H21N4", "abbreviations": {"Me-amd": "N,N'-dimethylacetamidinate, C4H9N2"}, "face": "IrAl(110)", "about": "Part of a network of reactions for the thermal atomic layer deposition of IrAl on itself. The slab was cut from the crystal at rev-vdW-DF2's lattice (a = 3.006 Å), and is 6.5 Å thick, with its lowest 50% of atoms held and Al and Ir outermost. In rev-vdW-DF2 it had the lowest surface energy, by only 1 to 3%, of 8 endings of 5 low-index faces that aren't polar, each in its smallest cell, at chemical potentials midway between those of the film's equilibria with its two neighbouring solids. In rev-vdW-DF2's tests of this slab with Cl, CO and an adatom, a finer k-mesh than the energies' moved an energy of adsorption by up to 0.04 eV (2.2%), a wider cell (where the site was the same) by 0.02 eV (1.0%), and more held layers by 0.08 eV (4.1%), where the percentages are of those energies' mean size.", "method": "Plane-wave PAW DFT. rev-vdW-DF2 made the structures and vibrations, from starts that learned potentials proposed, and r²SCAN+rVV10, optB88-vdW and RPBE are single points on those structures. optB88-vdW is close kin to rev-vdW-DF2, so their agreement shows little, and RPBE has no dispersion, so it binds large fragments too weakly. A star marks what is adsorbed. Each fragment is alone in its cell on a clean face, where a film that grows is crowded and rough. Energies are electronic, with no zero-point energy unless they say so. The slab is Al56Ir56, with its lowest 56 atoms held, in a cell of 1.79 nm² by 25 Å, with a dipole correction. Its k-mesh is 2×2 shifted for structures and 2×2 shifted for energies, which are extrapolated from a Gaussian smearing of 0.2 eV. Each energy had a search for lower electronic states. rev-vdW-DF2's also tested for a magnet, and the other methods have spin only where it found one. Free molecules and solids were relaxed in rev-vdW-DF2 too, in cells and meshes of their own, and each method has one cutoff for them and the slab. Atoms count as bonded within 1.22 times the sum of their covalent radii plus 0.1 Å, and hollows of different stacking aren't told apart. Wavenumbers are with the slab held still, so by the reduced mass the stretch of a bond to one of its atoms is too low, by up to about half where that atom is much the lighter.", "search": "The learned potential PET-MAD relaxed 112 starts, which were made by docking it at random sites. It then tried 96 changes to the lowest. Another learned potential relaxed 144 more starts. DFT relaxed 4 of the proposed structures.", "known_errors": ["Against 9 binding energies of H, O and small molecules on Ru, Rh and Ir, derived from measurements, the mean absolute error was 0.33 eV (29% of the mean size) in rev-vdW-DF2, 0.49 (43%) in r²SCAN+rVV10, 0.33 (29%) in optB88-vdW and 0.29 (25%) in RPBE. In rev-vdW-DF2, all of them were too strong. RPBE's error is mostly that of NH₃ and two alkanes, which it binds too weakly or not at all. In rev-vdW-DF2, 7 differences between them of over 0.2 eV (0.61 on average) were 25% off, and 100% had the right sign. So rev-vdW-DF2 missed our pass mark (0.2 eV and 25%, with differences under 50% off and 85% right in sign). Trends between faces are barely tested. No measured case had a halogen, a precursor or a large ligand, or was on Mo or a compound.", "In all 26 whole reactions that were checked against tabulated enthalpies (of metal halides, carbonyls and RuO₄), all four methods put the way from the gaseous precursor to the film too far uphill, by a mean 1.6 to 1.9 eV a molecule (47% to 57% of the mean size). Their spread doesn't show this error, and how it's shared among the steps is unknown.", "A random 75 early fragments were searched again, about three times as hard and from another seed. In rev-vdW-DF2 that found a state over 0.1 eV lower (3% of a mean formation energy) in 6 of them, by at most 0.8 eV. The larger ones among them had had about 50 to 65 starts on PET-MAD, where later ones have 112."], "first_starts_that_became_something_else_on_PET-MAD": {"Al(N(CH3)2)2* + Me-amd*": 3, "Al(N(CH3)2)(Me-amd)* + N(CH3)2*": 3}, "adsorption_energy_eV": {"reaction": "Al(N(CH3)2)2(Me-amd)(g) → Al(N(CH3)2)2(Me-amd)*", "rev-vdW-DF2": -2.84, "r²SCAN+rVV10": -3.13, "optB88-vdW": -3.02, "RPBE": -0.43, "range": "2.70 eV, 115% of their mean size (0.29 eV without RPBE)", "signs": "agree"}, "formation_energy_eV": {"reaction": "Al(solid) + 8 CH4(g) + 4 NH3(g) → Al(N(CH3)2)2(Me-amd)* + 11.5 H2(g)", "rev-vdW-DF2": 3.87, "r²SCAN+rVV10": 4.64, "optB88-vdW": 3.28, "RPBE": 8.29, "range": "5.01 eV, 100% of their mean size (1.36 eV without RPBE)", "signs": "agree"}, "desorption": {"about": "Whole, by detailed balance with an ideal gas, assuming that every collision sticks with no barrier, on 15 sites a nm². It may react sooner. The adsorbate's atoms vibrate harmonically on a rigid slab, with imaginary modes and those under 50 cm⁻¹ raised to that, which understates the entropy of what is loosely bound.", "°C": [200, 300, 400], "rev-vdW-DF2_zero_point_change_on_adsorbing_eV": 0.12, "free_energy_of_adsorption_at_10_Pa_eV": {"rev-vdW-DF2": [-0.9, -0.51, -0.12], "r²SCAN+rVV10": [-1.19, -0.8, -0.41], "optB88-vdW": [-1.09, -0.7, -0.31]}, "log10_rate_constant_per_s": {"rev-vdW-DF2": [-5.9, -0.8, 2.7], "r²SCAN+rVV10": [-9.0, -3.3, 0.6], "optB88-vdW": [-7.8, -2.4, 1.4], "range": [3.1, 2.5, 2.1]}, "unbound_at_this_structure_or_too_weakly_bound_for_a_rate_in": ["RPBE"]}, "in_rev-vdW-DF2": {"bonded": "Al to 2 Al and 1 Ir; N to 1 Al (×3)", "bonds_to_the_slab_Å": {"Al1–Ir(s)": [2.44], "Al1–Al(s)": [2.79, 2.82], "N6–Al(s)": [2.1], "N15–Al(s)": [2.08], "N24–Al(s)": [2.02]}, "own_bonds_Å": {"Al1–N6": 1.97, "C2–N6": 1.48, "N6–C7": 1.48, "Al1–N15": 1.96, "C11–N15": 1.48, "N15–C16": 1.48, "C20–N24": 1.47, "N24–C25": 1.34, "C25–C26": 1.51, "Al1–N30": 1.9, "C25–N30": 1.35, "N30–C31": 1.47}, "bader_charge_e": -0.31, "bader_charges_e": {"Al1": 2.32, "C2": 0.3, "N6": -1.46, "C7": 0.28, "C11": 0.28, "N15": -1.47, "C16": 0.3, "C20": 0.3, "N24": -1.31, "C25": 1.02, "C26": 0.01, "N30": -1.34, "C31": 0.33}, "work_function_eV": {"clean": 5.18, "with_it": 3.77}, "d_band_centre_of_the_bonded_atoms_when_clean_eV": -1.7, "largest_move_of_a_slab_atom_Å": 0.61, "wavenumbers_cm-1": "53 74 75 88 109 130 149 151 160 172 187 191 198 200 221 222 229 240 262 265 292 303 317 320 326 362 379 393 408 421 465 471 522 524 533 576 649 835 887 893 969 1006 1014 1021 1023 1070 1073 1074 1083 1089 1094 1097 1119 1129 1133 1145 1196 1199 1344 1369 1372 1373 1376 1393 1398 1400 1401 1408 1410 1419 1422 1424 1428 1434 1444 1449 1454 1458 1462 1473 1512 2773 2844 2866 2881 2886 2909 2912 2922 2928 2932 2935 2936 2940 2955 2967 2979 3008 3019 3034 3052 3067", "poses_and_their_eV_above_it_on_the_structures_mesh": [["Al to 2 Al and 1 Ir; N to 1 Al (×3)", 0.0], ["Al to 2 Al and 1 Ir; N to 1 Al (×2); N to 1 Ir", 0.17], ["Al to 1 Al and 2 Ir; N to 1 Al (×2); N to 1 Ir", 0.2], ["Al to 1 Al and 2 Ir; N to 1 Ir (×2); N to 1 Al", 0.46]], "structure_Å": "Al1 0.00 0.00 2.16; C2 2.78 -0.90 3.16; H3 2.54 -0.90 4.24; H4 2.66 -1.91 2.75; H5 3.84 -0.63 3.04; N6 1.95 0.07 2.41; C7 2.36 1.42 2.85; H8 1.80 2.20 2.31; H9 2.19 1.55 3.94; H10 3.44 1.59 2.67; C11 -1.95 -1.90 2.83; H12 -1.99 -1.67 3.91; H13 -2.58 -1.17 2.29; H14 -2.40 -2.90 2.68; N15 -0.56 -1.87 2.34; C16 0.18 -2.92 3.07; H17 -0.36 -3.88 2.99; H18 0.30 -2.67 4.14; H19 1.17 -3.08 2.61; C20 -4.19 2.29 2.90; H21 -4.16 3.38 3.03; H22 -4.87 2.10 2.05; H23 -4.64 1.82 3.79; N24 -2.87 1.71 2.59; C25 -2.04 1.59 3.63; C26 -2.41 2.25 4.94; H27 -3.02 1.58 5.56; H28 -1.52 2.52 5.52; H29 -2.98 3.16 4.77; N30 -0.87 0.91 3.58; C31 -0.21 0.63 4.86; H32 0.57 -0.13 4.69; H33 0.29 1.51 5.29; H34 -0.90 0.22 5.61; Al(s) 2.14 -0.20 0.34; Al(s) -0.36 -2.02 0.28; Ir(s) -0.35 0.63 -0.18; Al(s) -2.65 1.53 0.59"}, "run_times": ["a search for a fragment's poses with the learned potential PET-MAD (146 atoms): 1,603 s on 16 vCPUs (AMD EPYC).", "relaxations with a learned potential, and not DFT (146 atoms): 51 s on one shared H100.", "rev-vdW-DF2 relaxation of a slab, 5 runs (112 to 146 atoms): 81 to 426 s each on 16 vCPUs (AMD EPYC, Intel Xeon).", "rev-vdW-DF2 single point on a slab, with a search for lower electronic states, 3 runs (112 to 146 atoms): 57 to 543 s each on 16 vCPUs (AMD EPYC).", "r²SCAN+rVV10 single point on a slab, with a search for lower electronic states, 2 runs (112 to 146 atoms): 239 to 245 s each on 16 vCPUs (AMD EPYC).", "optB88-vdW single point on a slab, with a search for lower electronic states, 2 runs (112 to 146 atoms): 75 to 99 s each on 16 vCPUs (AMD EPYC, Intel Xeon).", "RPBE single point on a slab, with a search for lower electronic states, 2 runs (112 to 146 atoms): 50 to 94 s each on 16 vCPUs (AMD EPYC).", "rev-vdW-DF2 force constants of an adsorbate by finite differences in the DFT code, 6 runs (146 atoms): 765 to 1,300 s each on 16 vCPUs (AMD EPYC)."]}